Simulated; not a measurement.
{"formula": "BaAl4O7", "space_group": "Pmn2_1", "property": "point defect", "of": {"defect": "Si on Al's site", "site": ["Al", "4b", 0.1188, 0.6794, 0.4802]}, "method": {"name": "HSE06 supercell at one k-point, with the atoms held where r²SCAN left them after a search in PBEsol, and corrected for its size", "program": "VASP 6.6.1, with our DFT code for the band gap and the permittivities, and pydefect 0.10.1 for the correction"}, "notes": ["Only the nearest neighbours are listed, so longer bonds may be left out.", "The remaining notes are on the crystal's structure and ground state.", "The gap in r²SCAN is typically 20 to 30% too narrow, by our tests."], "caution": "Some of these results are doubtful; see the notes after them.", "values": {"host_band_gap_eV": 6.06, "stable_charges": [1, -1], "transition_levels": [{"charges": "+1/-1", "above_valence_band_eV": 5.69, "below_conduction_band_eV": 0.37}]}, "structure": {"cell": {"a": 12.823, "b": 5.151, "c": 4.902}, "sites": [["Ba", "2a", 0, 0.1774, 0], ["Al", "4b", 0.1188, 0.6794, 0.4802], ["Al", "4b", 0.2495, 0.1781, 0.4708], ["O", "2a", 0, 0.7966, 0.3668], ["O", "4b", 0.1324, 0.735, 0.8288], ["O", "4b", 0.1365, 0.3515, 0.4076], ["O", "4b", 0.2232, 0.8641, 0.3259]], "relaxed_in": "r²SCAN", "starting_structure": "a calculated one from the Alexandria database"}, "ground_state": {"method": "r²SCAN", "program": "our DFT code", "energy_above_hull_meV_per_atom": 38, "magnetic_order": "none"}, "notes_on_the_results": {"notes": ["Charges from +1 to −1 were calculated, in a supercell of 96 atoms whose images lie 10.3 Å apart. There, at one mean-value k-point, away from Γ, VASP relaxed 13 defect structures with PBEsol, and then, with r²SCAN, the best at each charge that the defect held. A relaxation stops, often at its first step in the second functional, once it is predicted to gain under 4 meV more in the first or 8 meV in the second, and that gain is counted. One that runs out of steps may have up to 50 meV left. The size correction (after Kumagai and Oba) uses a static permittivity of 9.0 to 12.8 by axis. Of two sites it is on the one that is lowest at a charge of +1, by 0.39 eV in PBEsol. Its other charges were started only there, and on another site its levels may differ.", "VASP then ran HSE06 on three of the defect's structures and on the perfect cell, with the atoms held. Those are the states that were stable in r²SCAN or might become so, and the hybrid hasn't tested any other charge. The valence-band top is the perfect cell's highest level, moved by r²SCAN's step from its k-point to the true top, and the gap of 6.1 eV is HSE06's by our DFT code.", "As the Fermi level rises through the gap, the defect's charge goes from +1 to −1. (+1/−1) lies 5.69 eV above the valence-band top and 0.37 eV below the conduction-band bottom. It takes more than one electron at once (negative U), and there the charge 0 lies 0.32 eV higher by a hydrogen-like estimate.", "Counting from the valence-band top, the study from r²SCAN's energies, in the same gap, has (+1/−1) at 5.70 eV.", "At a charge of +1, it has 4 O at 1.61 to 1.68 Å, where Al had 4 O at 1.73 to 1.81 Å. At a charge of −1, it has 3 O at 1.67 to 1.70 Å, where Al had 4 O at 1.73 to 1.81 Å (of which 1 O is now 3.20 Å away), and lies 0.3 Å off the site, and one O atom has moved 1.6 Å away from the defect's site.", "HSE06 often makes so wide a gap too narrow, by a few tenths of an eV or, in the widest, by over 2 eV, so levels may lie further from one edge or both than is given, and one just inside the true gap may be missed.", "The remaining notes are on the crystal's structure and ground state.", "Another structure of this formula, one built by analogy with a form of SrAl₄O₇, in space group C2/c, lies 21 meV per atom below the crystal."], "on_the_method": {"known_error": "Twenty donors' levels were 0.13 eV from measured ones on average, but the eight deeper than 0.1 eV were 0.3 off and the worst 1.2."}}, "run_times": {"this_property": ["Our DFT code, r²SCAN single point (24 atoms, 32 k-points): 23 s on 4 vCPUs (AMD EPYC).", "Our DFT code, HSE06 single point (24 atoms, 18 k-points): 61 s on 16 vCPUs (AMD EPYC).", "Our DFT code, r²SCAN single point with band energies (24 atoms, 64 k-points, bands at 4 k-points): 34 s on 4 vCPUs (AMD EPYC).", "Our DFT code, r²SCAN DFPT Γ-point phonons, permittivity and Born charges with their ground state (24 atoms, 32 k-points, further k-points of its own for the field's response): 64 s on 16 vCPUs (AMD EPYC).", "pydefect, finite-size charge corrections, 14 runs: 2 to 3 s each on 4 vCPUs, summing to 37 s.", "Its runs, timed or not, include those on the perfect crystal, and the semilocal search for the defect's structures."]}}